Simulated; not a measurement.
{"material": "amorphous SiO₂/largely crystalline HfO₂ with an oxide layer of 75% Gd and 25% Ge", "family": "dipole layers between amorphous silica and largely crystalline hafnia", "design": {"dopant": "Ge", "codopant": "Gd", "share": 75}, "added_cations_1e14_per_cm2": {"Gd": 5.44, "Ge": 1.81}, "method": "Learned potentials made this structure. NEP89 quenched the two films, and PET-MAD relaxed them, and then, with every mass set to 25 u, melted the middle of the stack at 5000 K, held it at 3200 K for 4.5 ps, cooled it to 1400 K in 9 ps and then to 100 K, and relaxed it. r²SCAN in VASP at 420 eV (PAW, Γ point, dipole correction) then relaxed it for up to 12 steps, towards 0.12 eV/Å. Atoms tagged 0 stayed where the potentials put them, and those tagged 2 moved as one body. A threshold shift is the vacuum step of a blank, which is the same stack with a layer of HfO₂, less this stack's. The learned potential is poor for open 4f shells, so it melted Y in place of Gd, and only the DFT relaxation tells the two apart. There Gd is trivalent, with its 4f electrons held in the core, so their levels are left out of the gap. Our DFT code has no PAW file of Eu, Gd or Yb with 4f in the core, so VASP calculated these cells. The undoped ones are our DFT code's.", "check_against_measurements": "This method missed its check: for six elements, differences between mean shifts were 0.32 V off, where 0.25 was allowed and predicting no change gives 0.44. That supports a large change's direction, and not its size. The other quantities are unchecked. Measured with Gd alone, in other stacks: about −0.35 V from a cap of unknown dose, though +0.11 V without the gate's silicon overlayer (Caraveo-Frescas et al., Applied Physics Letters, 2012). No measured shift was compared for Ge.", "limits": "There is no silicon channel, gate metal or fixed charge, and the layer was put at the interface by hand. The potentials have no explicit long-range electrostatics. PET-MAD's energies favour large dipoles more than r²SCAN's do, so it probably exaggerates differences between layers. The slab's free faces can set its gap. The melt's height is fixed by an assumed volume for each oxide, which the added thickness mostly repeats.", "note": "This is one small glass. Its step scatters from glass to glass by 0.6 to 1.2 V, depending on the layer, so only the mean of many is a prediction. A state's shares are of its weight inside VASP's PAW spheres, and another division would give other shares.", "zero_of_the_shifts": "The blank only adds HfO₂ to HfO₂, which should shift nothing, yet its vacuum step lies 0.26 ± 0.05 V from that of the stack with no layer, for an unknown cause. So the zero of these shifts is unsure by about that much, and those from the blank were mostly more negative than the measured ones.", "threshold_shift_of_all_cells_V": {"mean": -0.382, "standard_error": 0.074, "cells": 127, "mean_from_the_stack_with_no_layer": -0.122}, "r2SCAN": {"vacuum_step_hafnia_less_silica_eV": 0.158, "slab_gap_eV": 4.189, "highest_filled_state_shares": {"Si": 0.01, "O": 0.96, "Hf": 0.0, "Gd": 0.04, "Ge": 0.0}, "lowest_empty_state_shares": {"Si": 0.0, "O": 0.23, "Hf": 0.72, "Gd": 0.03, "Ge": 0.02}, "threshold_shift_V": -0.555, "largest_force_left_eV_per_angstrom": 0.262, "dopants": {"Gd": {"effective_coordination_number": 5.42, "oxygen_bond_angstrom": 2.303, "share_of_its_oxygens_on_Si": 0.62, "share_of_its_oxygens_on_Hf": 0.5}, "Ge": {"effective_coordination_number": 3.96, "oxygen_bond_angstrom": 1.759, "share_of_its_oxygens_on_Si": 0.12, "share_of_its_oxygens_on_Hf": 0.75}}, "Si_O_Si_bridges": 40, "oxygens_on_one_Si": 16, "O_O_bonds": 0}, "structure_from_the_learned_potentials": {"cell_angstrom": [10.5, 10.5, 30.0], "elements": "Si O O Si Si Si Si O O Si Si O Si O O O O O O Si O O Si O O O O Si O Si O Si O O O O O O Si O O O Si O Si O Si Si O Si O Si Si O O Si O O O O O O O Si O Si O O O O O O O O O O Hf O O O O O O Hf Hf O Hf Hf Hf Hf O Hf O O Hf Hf Hf O O O O O O Hf Hf O O O O O O O Hf O O Hf O O O O O Hf O Hf O O O O O O O Hf O Hf O Hf Hf O O O Hf O Hf Hf O Gd O Ge O O Gd Gd Gd O O Ge O O Gd Gd O O O O O", "tags": "111001111100101010001101100110101000101010111000011100101001101101110101111211211211111112111211211121221121112122111221211122121221121121112211111111111111111111111", "positions_angstrom": [[0.518, 9.947, 10.861], [4.032, 4.187, 10.726], [10.192, 8.979, 11.828], [3.596, 3.694, 6.545], [5.059, 10.08, 8.365], [8.697, 5.781, 13.924], [3.518, 5.702, 11.127], [7.969, 10.148, 13.249], [6.903, 1.899, 13.204], [2.217, 4.937, 15.928], [6.963, 6.134, 8.132], [6.933, 4.547, 8.423], [8.383, 1.223, 13.378], [4.485, 0.013, 5.154], [4.533, 2.095, 14.08], [4.47, 0.942, 7.668], [1.093, 0.848, 11.492], [0.477, 1.61, 7.812], [4.698, 9.013, 7.217], [1.615, 8.083, 7.004], [3.652, 5.735, 12.727], [10.267, 5.849, 9.269], [4.222, 6.594, 6.498], [7.915, 3.606, 10.684], [8.125, 1.05, 18.177], [10.227, 4.294, 7.154], [6.672, 10.283, 8.531], [3.42, 9.321, 11.052], [5.912, 4.903, 14.222], [5.058, 1.201, 6.151], [8.931, 9.105, 15.603], [3.952, 9.093, 5.753], [10.062, 10.412, 9.633], [4.401, 7.62, 5.217], [2.312, 8.982, 5.794], [0.42, 6.954, 6.931], [2.747, 4.716, 17.496], [8.428, 6.353, 7.43], [4.166, 3.082, 9.538], [5.656, 6.439, 7.24], [5.421, 5.252, 16.739], [4.059, 3.789, 8.092], [2.574, 1.457, 11.516], [3.135, 1.937, 10.042], [7.168, 3.234, 9.306], [4.502, 2.638, 5.701], [7.608, 0.792, 7.632], [0.862, 3.185, 7.629], [8.03, 2.126, 8.504], [5.954, 6.957, 10.805], [7.082, 5.618, 19.588], [0.779, 4.889, 10.083], [9.959, 5.845, 7.67], [2.048, 3.235, 6.529], [5.978, 8.188, 11.842], [10.395, 0.1, 8.066], [6.905, 7.027, 9.481], [1.39, 3.783, 9.055], [3.802, 5.15, 5.896], [4.435, 9.586, 9.774], [1.933, 9.277, 10.364], [8.996, 0.065, 7.203], [10.494, 4.101, 11.242], [2.926, 2.309, 14.238], [0.916, 9.347, 7.804], [9.11, 3.5, 11.772], [5.723, 2.603, 9.787], [4.39, 6.727, 10.228], [6.688, 1.162, 6.316], [1.922, 5.803, 10.772], [2.917, 7.122, 7.412], [7.757, 7.085, 13.689], [1.413, 1.219, 19.967], [0.276, 1.783, 17.13], [0.106, 9.664, 17.929], [6.947, 0.352, 24.846], [9.281, 8.579, 13.603], [6.497, 3.489, 18.193], [8.877, 6.128, 23.206], [9.348, 4.092, 18.03], [2.596, 6.336, 15.275], [10.141, 4.088, 22.464], [6.853, 2.093, 20.227], [0.728, 5.028, 18.472], [9.991, 8.023, 19.1], [9.426, 7.007, 17.436], [6.344, 1.572, 17.431], [5.662, 6.864, 20.178], [0.4, 2.513, 21.481], [5.474, 5.928, 23.715], [9.308, 7.729, 21.11], [5.765, 2.4, 21.904], [8.325, 5.197, 15.436], [3.787, 9.52, 23.674], [7.224, 10.367, 19.972], [0.013, 6.032, 21.892], [7.813, 7.706, 22.499], [4.058, 2.377, 20.675], [5.851, 0.233, 16.015], [4.568, 8.766, 14.923], [6.859, 4.93, 24.689], [7.193, 2.861, 15.907], [0.579, 7.629, 22.969], [5.707, 9.971, 23.655], [2.806, 8.272, 19.431], [6.675, 8.541, 20.867], [7.621, 2.795, 22.756], [6.378, 6.226, 21.999], [10.063, 5.793, 19.928], [4.309, 5.124, 20.009], [2.199, 2.592, 22.59], [1.545, 3.952, 20.105], [2.951, 0.663, 22.418], [6.272, 7.999, 23.826], [2.587, 2.624, 12.623], [5.016, 9.029, 16.866], [4.291, 2.253, 17.861], [6.592, 0.384, 22.038], [4.833, 4.215, 22.692], [9.26, 10.207, 20.304], [3.72, 6.66, 24.217], [3.116, 4.21, 21.489], [1.484, 6.947, 18.582], [10.131, 0.928, 18.787], [8.755, 9.386, 23.117], [10.099, 0.92, 22.561], [1.067, 8.715, 20.355], [9.112, 2.516, 24.795], [0.636, 4.755, 16.302], [2.047, 5.754, 22.183], [4.667, 1.406, 23.242], [3.355, 0.962, 19.192], [8.019, 8.81, 18.567], [8.389, 1.044, 23.676], [3.571, 10.236, 20.729], [10.387, 9.412, 21.933], [8.513, 4.171, 23.89], [9.504, 2.536, 20.107], [3.716, 7.595, 21.185], [5.631, 0.002, 18.641], [2.67, 7.787, 22.973], [1.666, 9.718, 22.722], [7.989, 3.848, 19.429], [4.583, 4.245, 18.231], [10.139, 6.484, 13.684], [5.639, 3.652, 12.553], [6.199, 5.626, 11.701], [8.213, 8.164, 16.901], [3.344, 8.257, 12.25], [3.66, 0.263, 11.928], [9.538, 3.204, 16.033], [1.818, 7.214, 13.496], [5.472, 0.145, 13.831], [3.133, 9.786, 18.012], [8.605, 4.401, 13.037], [6.641, 4.521, 15.741], [9.347, 1.388, 14.69], [2.132, 1.078, 14.841], [0.457, 10.481, 15.751], [5.352, 7.034, 13.635], [9.255, 1.963, 12.194], [4.646, 7.691, 18.567], [2.683, 3.703, 15.009], [6.566, 7.838, 16.448], [0.676, 8.9, 14.267]]}, "structure_after_r2SCAN": {"cell_angstrom": [10.5, 10.5, 30.0], "elements": "Si O O Si Si Si Si O O Si Si O Si O O O O O O Si O O Si O O O O Si O Si O Si O O O O O O Si O O O Si O Si O Si Si O Si O Si Si O O Si O O O O O O O Si O Si O O O O O O O O O O Hf O O O O O O Hf Hf O Hf Hf Hf Hf O Hf O O Hf Hf Hf O O O O O O Hf Hf O O O O O O O Hf O O Hf O O O O O Hf O Hf O O O O O O O Hf O Hf O Hf Hf O O O Hf O Hf Hf O Gd O Ge O O Gd Gd Gd O O Ge O O Gd Gd O O O O O", "tags": "111001111100101010001101100110101000101010111000011100101001101101110101111211211211111112111211211121221121112122111221211122121221121121112211111111111111111111111", "positions_angstrom": [[0.566, 10.038, 10.882], [4.236, 4.3, 10.7], [10.194, 9.147, 11.874], [3.596, 3.694, 6.545], [5.059, 10.08, 8.365], [8.825, 6.048, 13.856], [3.648, 5.783, 11.096], [8.201, 10.418, 13.42], [7.188, 2.18, 13.414], [2.654, 5.203, 15.951], [6.963, 6.134, 8.132], [6.933, 4.547, 8.423], [8.655, 1.486, 13.55], [4.485, 0.013, 5.154], [4.73, 2.392, 13.9], [4.47, 0.942, 7.668], [1.132, 0.964, 11.437], [0.477, 1.61, 7.812], [4.698, 9.013, 7.217], [1.615, 8.083, 7.004], [3.766, 5.834, 12.691], [10.321, 5.894, 9.251], [4.222, 6.594, 6.498], [7.968, 3.636, 10.696], [8.626, 1.464, 18.255], [10.227, 4.294, 7.154], [6.672, 10.283, 8.531], [3.495, 9.44, 11.127], [6.129, 5.145, 14.29], [5.058, 1.201, 6.151], [9.304, 9.365, 15.696], [3.952, 9.093, 5.753], [10.102, 10.43, 9.636], [4.401, 7.62, 5.217], [2.312, 8.982, 5.794], [0.42, 6.954, 6.931], [3.213, 4.974, 17.501], [8.428, 6.353, 7.43], [4.242, 3.145, 9.558], [5.656, 6.439, 7.24], [5.831, 5.614, 16.838], [4.059, 3.789, 8.092], [2.603, 1.586, 11.542], [3.165, 2.07, 10.077], [7.205, 3.244, 9.317], [4.502, 2.638, 5.701], [7.608, 0.792, 7.632], [0.862, 3.185, 7.629], [8.03, 2.126, 8.504], [6.062, 7.156, 10.794], [7.607, 5.968, 19.691], [0.871, 4.962, 10.05], [9.959, 5.845, 7.67], [2.048, 3.235, 6.529], [6.092, 8.419, 11.784], [10.395, 0.1, 8.066], [6.957, 7.1, 9.43], [1.39, 3.783, 9.055], [3.802, 5.15, 5.896], [4.428, 9.657, 9.782], [1.977, 9.288, 10.499], [8.996, 0.065, 7.203], [10.574, 4.284, 11.261], [3.14, 2.527, 14.201], [0.916, 9.347, 7.804], [9.195, 3.678, 11.781], [5.776, 2.594, 9.776], [4.492, 6.872, 10.247], [6.688, 1.162, 6.316], [2.072, 5.846, 10.654], [2.917, 7.122, 7.412], [7.904, 7.372, 13.685], [1.928, 1.634, 20.001], [0.738, 2.136, 17.152], [0.614, 10.052, 18.011], [7.486, 0.77, 24.898], [9.47, 8.816, 13.698], [6.955, 3.855, 18.269], [9.416, 6.546, 23.258], [9.85, 4.488, 18.113], [3.129, 6.56, 15.24], [10.68, 4.506, 22.516], [7.386, 2.492, 20.308], [1.224, 5.46, 18.529], [10.529, 8.43, 19.201], [9.963, 7.356, 17.564], [6.81, 1.927, 17.522], [6.197, 7.243, 20.258], [0.926, 2.944, 21.538], [6.014, 6.346, 23.767], [9.848, 8.147, 21.188], [6.294, 2.822, 21.976], [8.606, 5.519, 15.406], [4.327, 9.938, 23.726], [7.76, 10.753, 20.057], [0.556, 6.457, 21.969], [8.353, 8.124, 22.551], [4.584, 2.767, 20.742], [6.204, 0.611, 16.105], [4.98, 9.047, 15.075], [7.399, 5.348, 24.741], [7.565, 3.188, 15.982], [1.119, 8.047, 23.022], [6.246, 10.389, 23.707], [3.338, 8.659, 19.517], [7.206, 8.937, 20.929], [8.16, 3.213, 22.808], [6.913, 6.652, 22.06], [10.66, 6.253, 19.997], [4.823, 5.522, 20.07], [2.738, 3.009, 22.642], [2.082, 4.372, 20.163], [3.491, 1.081, 22.47], [6.812, 8.417, 23.878], [2.554, 2.748, 12.655], [5.469, 9.39, 16.988], [4.785, 2.602, 17.937], [7.132, 0.802, 22.09], [5.372, 4.633, 22.744], [9.803, 10.616, 20.368], [4.26, 7.078, 24.269], [3.639, 4.626, 21.562], [2.066, 7.34, 18.623], [10.636, 1.338, 18.844], [9.295, 9.804, 23.169], [10.639, 1.338, 22.613], [1.601, 9.1, 20.426], [9.651, 2.933, 24.847], [1.073, 5.209, 16.357], [2.587, 6.172, 22.235], [5.207, 1.824, 23.294], [3.843, 1.347, 19.267], [8.58, 9.19, 18.693], [8.929, 1.462, 23.728], [4.078, 10.63, 20.793], [10.927, 9.834, 22.008], [9.053, 4.589, 23.942], [10.042, 2.943, 20.159], [4.265, 7.997, 21.262], [6.176, 0.363, 18.74], [3.21, 8.205, 23.025], [2.205, 10.136, 22.774], [8.465, 4.19, 19.482], [5.044, 4.591, 18.322], [10.288, 6.693, 13.621], [5.94, 3.876, 12.574], [6.36, 5.869, 11.723], [8.68, 8.455, 17.061], [3.531, 8.408, 12.366], [3.688, 0.403, 11.936], [9.968, 3.586, 16.113], [1.974, 7.339, 13.552], [5.744, 0.412, 13.937], [3.649, 10.171, 18.107], [8.639, 4.676, 12.956], [6.963, 4.826, 15.779], [9.678, 1.67, 14.804], [2.577, 1.211, 14.897], [0.826, 10.721, 15.809], [5.426, 7.258, 13.658], [9.452, 2.189, 12.297], [5.149, 8.071, 18.682], [2.864, 3.903, 15.009], [7.014, 8.203, 16.675], [0.908, 9.112, 14.231]]}, "run_times": ["melt and quench of 2 cells with the learned potential PET-MAD, 64 runs (165 atoms): 3,140 to 6,475 s each on 4 vCPUs (AMD EPYC, Intel Xeon).", "r²SCAN relaxation in VASP, 128 runs (165 atoms): 1,196 to 7,557 s each on 16 vCPUs (AMD EPYC, Intel Xeon).", "HSE06 single point in VASP, 4 runs (165 atoms): 1,632 to 2,377 s each on 16 vCPUs (AMD EPYC)."]}